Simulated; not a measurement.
{"formula": "ZrIrSb", "space_group": "F-43m", "property": "band gap under pressure", "method": {"name": "r²SCAN, from cells of slightly less and more volume with the shape and atoms relaxed, at 0 K", "program": "dft", "known_error": "In our tests of r²SCAN on nine mostly stiff crystals without moments, the gap's dE/d ln V was on average 1.0 eV from the measured one and its dE/dP 7 meV per GPa, though a soft crystal's error per GPa can be many times that."}, "notes": ["The slopes leave out spin–orbit coupling, which can change them.", "The remaining notes are on the crystal's structure and ground state.", "The gap in r²SCAN is typically 20 to 30% too narrow, by our tests.", "With spin–orbit coupling a gap in r²SCAN is usually too narrow, so it needn't be nearer the real one than the gap without."], "caution": "Some of these results are doubtful; see the notes after them.", "structure": {"cell": {"a": 6.33}, "sites": [["Zr", "4a", 0, 0, 0], ["Ir", "4c", 0.25, 0.25, 0.25], ["Sb", "4b", 0.5, 0.5, 0.5]], "relaxed_in": "r²SCAN", "starting_structure": "a calculated one, made by putting other elements into a structure from the Materials Project or the Crystallography Open Database and relaxing it with the learned potential PET-OMat"}, "values": {"gap_slope_with_pressure_meV_per_GPa": 5.8, "gap_slope_with_log_volume_eV": -0.95, "least_direct_gap_slope_with_log_volume_eV": -9.66, "hydrostatic_bulk_modulus_GPa": 162}, "ground_state": {"method": "r²SCAN", "program": "dft", "energy_above_hull_meV_per_atom": 0, "band_gap_eV": 1.67, "band_gap_with_spin_orbit_eV": 1.5, "magnetic_order": "none"}, "notes_on_the_results": {"notes": ["With 2% less and more volume (steps of 0.02 in ln V), and the shape and atoms relaxed, the pressure changes by +3.39 and −3.10 GPa, which is a bulk modulus of 162 GPa.", "The r²SCAN gap changes by +18 meV when squeezed and by −19 meV when stretched, so dE/d ln V is −0.95 eV and dE/dP is 5.8 meV per GPa.", "The least direct gap changes by +196 meV when squeezed and by −190 meV when stretched, so its dE/d ln V is −9.66 eV and its dE/dP is 59.5 meV per GPa.", "A slope of under 1 eV in the volume is within the method's error, so even its sign is unsure."]}, "run_times": {"this_property": ["r²SCAN relaxation in a fixed cell, 3 runs (3 atoms, 9×9×9 k-mesh, 1 step): 8 s each on 4 vCPUs (AMD EPYC), summing to 24 s.", "r²SCAN single point with band energies, 3 runs (3 atoms, 5×5×5 k-mesh, bands at 33 k-points): 6 s each on 4 vCPUs (AMD EPYC), summing to 18 s.", "Together these used 2.8 vCPU-minutes."]}}